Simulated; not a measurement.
{"formula": "C6H5N2Cl", "space_group": "P-1", "property": "relaxed structure and formation energy", "method": {"name": "r²SCAN+rVV10", "program": "dft", "known_error": "On molecular and organic crystals with hydrogen in our tests, none with a Hubbard U, it put 14 formation energies 0.1 eV per atom below their measured enthalpies, and made volumes 5% too small, on average. Its competing phases and elements may have used any of our builds. Put on one zero, their energies agreed within 0.13 meV per atom in nine of ten, but about one magnetic run in fifty ended in another state."}, "notes": ["The hull is built from a list of measured and predicted phases of these elements, in the same method. Most of those were relaxed by a learned potential and then loosely by DFT, which in a few left the potential's cell as it was.", "The formation energy leaves out zero-point energy, which matters with so much hydrogen, and in our tests those of compounds rich in N–H bonds lay 0.06 to 0.19 eV per atom below their measured enthalpies.", "The cohesive energy is relative to free atoms, and not to free molecules.", "An organic compound can lie far above the hull and still keep, since its bonds change only over high barriers.", "A label such as C1 counts that element's sites, in the structure's order.", "The formation energy is relative to graphite, H₂ molecules, N₂ molecules and Cl₂ molecules.", "Our list of phases has no other structure of this formula, so none was compared.", "In a crystal of molecules, the gap in r²SCAN+rVV10 was typically 35 to 45% narrower than by G₀W₀ in our tests."], "values": {"formation_energy_eV_per_atom": -0.041, "energy_above_hull_meV_per_atom": 303, "cohesive_energy_eV_per_atom": 4.96, "band_gap_eV": 2.62, "gap_is_direct": false, "least_direct_gap_eV": 2.65, "density_g_per_cm3": 1.49, "volume_Å3_per_atom": 11.18, "magnetic_order": "none", "dimensions_of_bonding": 0, "is_polar": false, "nearest_neighbours_Å": {"H–N": 1.07, "C–H": 1.08, "C–N": 1.16, "C–C": 1.38, "H–Cl": 1.9}, "neighbours": {"C1 and C6": "1 H at 1.08 Å and 2 C at 1.38 to 1.40 Å (C–C–C 118°)", "C2": "3 C (1 at 1.39, 1 at 1.40 and 1 at 1.43 Å)", "C3 and C4": "1 H at 1.08 to 1.09 Å, 1 N at 1.34 Å and 1 C at 1.38 Å (N–C–C 120°)", "C5": "1 N at 1.16 Å and 1 C at 1.43 Å (N–C–C 177°)", "H1": "1 N at 1.07 Å, facing 1 Cl at 1.90 Å (N–H···Cl 173°)", "H2, H3, H4 and H5": "1 C at 1.08 to 1.09 Å", "N1": "1 H at 1.07 Å and 2 C at 1.34 Å (C–N–C 123°)", "N2": "1 C at 1.16 Å", "Cl": "1 H at 1.90 Å"}, "lowest_mixture_of_other_formulas": [{"formula": "NH4Cl", "space_group": "P-43m", "share_of_atoms": 0.429, "formation_energy_eV_per_atom": -0.706, "structure_is_from": "the Materials Project"}, {"formula": "C", "share_of_atoms": 0.393}, {"formula": "C3H6N6", "space_group": "P2_1/c", "share_of_atoms": 0.179, "formation_energy_eV_per_atom": -0.23}], "energy_above_that_mixture_meV_per_atom": 303}, "measured": ["Measured at 123 K: a = 6.617 Å, b = 7.655 Å, c = 8.350 Å, α = 63.96°, β = 69.83° and γ = 74.37° (Zheng, Acta Crystallographica E, 2012; COD 2235298). The relaxed volume is 11.4% smaller. In the measured cell, the relaxed fractional coordinates put every atom but H within 0.09 Å of its measured place, and every H within 0.26 Å. A measured place of H is often rough, above all where it was found with X-rays, which hardly see H and put it too near the atom that it is bonded to.", "Measured: volume 12.61 Å³/atom (123 K, diffraction)."], "structure": {"cell": {"a": 6.291, "b": 7.283, "c": 8.121, "alpha": 64.29, "beta": 69.93, "gamma": 76.06}, "sites": [["C", "2i", 0.1102, 0.1821, 0.1339], ["C", "2i", 0.1129, 0.7236, 0.8616], ["C", "2i", 0.1416, 0.6792, 0.5805], ["C", "2i", 0.1991, 0.1631, 0.2741], ["C", "2i", 0.2113, 0.6933, 0.0072], ["C", "2i", 0.2403, 0.6524, 0.7185], ["H", "2i", 0.1493, 0.2145, 0.516], ["H", "2i", 0.2104, 0.1294, 0.0212], ["H", "2i", 0.2298, 0.6323, 0.4626], ["H", "2i", 0.3691, 0.0899, 0.2841], ["H", "2i", 0.4112, 0.5764, 0.7142], ["N", "2i", 0.0715, 0.231, 0.4115], ["N", "2i", 0.2942, 0.6595, 0.1256], ["Cl", "2i", 0.3202, 0.1841, 0.6804]], "relaxed_in": "r²SCAN+rVV10", "before_relaxation": {"source": "a measured one from the Crystallography Open Database", "space_group": "P-1", "cell": {"a": 6.617, "b": 7.655, "c": 8.35, "alpha": 63.96, "beta": 69.83, "gamma": 74.37}, "sites": [["C", "2i", 0.1081, 0.1818, 0.1287], ["C", "2i", 0.1118, 0.7221, 0.8646], ["C", "2i", 0.1318, 0.6817, 0.5856], ["C", "2i", 0.1984, 0.1589, 0.2666], ["C", "2i", 0.2156, 0.6908, 0.0071], ["C", "2i", 0.2328, 0.6531, 0.7198], ["H", "2i", 0.1424, 0.21, 0.4906], ["H", "2i", 0.1897, 0.1352, 0.0333], ["H", "2i", 0.2092, 0.6377, 0.4878], ["H", "2i", 0.3435, 0.0958, 0.2651], ["H", "2i", 0.3783, 0.5894, 0.7146], ["N", "2i", 0.0798, 0.2264, 0.404], ["N", "2i", 0.3017, 0.6582, 0.1278], ["Cl", "2i", 0.3192, 0.1822, 0.6737]]}}, "notes_on_the_results": {"notes": ["DFT reaches this structure both by itself and after a learned potential has taken the relaxation's first steps. No distortion of lower symmetry was looked for, except any that an order of spins or orbitals brings, so the crystal may be unstable against one.", "Its volume ends 11% smaller than in the measured structure from which it began. The calculation leaves out thermal and zero-point expansion.", "The strongest bonds, judged by their lengths, form separate C₆H₅N₂ groups and single Cl atoms, and the shortest contact between those is H–Cl at 1.90 Å. Between atoms other than H it is N–Cl at 2.96 Å.", "No moments survive from a start with parallel spins.", "The band gap is indirect, from a point near k = (−0.19, 0.18, 0.4) to a point near k = (−0.38, 0.15, 0.07). At their nearest, the two edges' k-points lie 0.30 Å⁻¹ apart. The least direct gap lies at a point near k = (−0.31, 0.17, 0.25). Here k is in the reciprocal axes of the conventional cell."]}, "run_times": {"relaxation_and_ground_state": ["The learned potential PET-MAD, first guess at the structure, which DFT may not use (28 atoms): 16 s on 4 vCPUs (Intel Xeon).", "r²SCAN+rVV10 single point, 2 runs (28 atoms, 36 k-points, spin-polarised): 7 to 9 s each on 16 vCPUs (AMD EPYC).", "r²SCAN+rVV10 relaxation, 5 runs (28 atoms): from 5 s (36 k-points, 2 steps) to 22 s (36 k-points, 14 steps) on 16 vCPUs (AMD EPYC), summing to 60 s.", "r²SCAN+rVV10 single point with band energies, 3 runs (28 atoms, 36 k-points): from 5 s (bands at 15 k-points) to 11 s (bands at 146 k-points) on 16 vCPUs (AMD EPYC), summing to 24 s.", "Together these used 28 vCPU-minutes."]}}